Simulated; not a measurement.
{"formula": "BaNiF5", "space_group": "P2_12_12_1", "property": "lattice thermal conductivity", "of": {"temperature_K": 600}, "method": {"name": "the phonons' Boltzmann equation with three-phonon, four-phonon and isotope scattering but none by spins, and wave-like tunnelling between branches, on forces from r²SCAN+U", "program": "The DFT code, phono3py 4.13 and FourPhonon 1.3, with our own scripts for the force constants", "known_error": "In our test of r²SCAN near 300 K on 7 crystals with such strongly damped phonons, it was typically a factor of 1.4 from the measured value, and mostly too low. None of those was a metal or a magnet, or held hydrogen."}, "notes": ["The crystal is taken as perfectly ordered, and any mixing of its elements on one kind of site, as in a solid solution, would usually lower the conductivity, and greatly if their masses differ widely.", "The conductivity is a mean over directions, for the perfect lattice as it is at 0 K, whether or not that survives to this temperature.", "The force constants were fitted to the forces in 70 randomly displaced supercells, with Born charges found by perturbation theory with PBEsol+U, on the crystal as relaxed in that, with a U of 6.2 eV on Ni.", "The forces are those of the ferromagnetic state that was calculated, at 0 K. Heat that the spins carry is left out, and so is their scattering of phonons. That scattering would lower the lattice's part, above all where the spins are disordered. In our test at 300 K, MnF₂, MnO and MnTe, and NiO and Fe₂O₃ with a U, came out at 0.7 to 1.4 times their measured conductivities, but Cr₂O₃ at 3.4 times.", "The strongest bonds set the cubic forces' share, which says little of a loosely held atom.", "The carriers' medians are weighted by the heat that each mode carries, and that of the free path needn't be the product of the other two. These medians follow whichever modes still carry the heat, so more scattering can raise them.", "Branches are counted from the lowest at each wavevector.", "The phonons' mesh has 189 wavevectors, and a listed mode's share of the heat is that of all its equivalent wavevectors together. The modes nearest Γ also stand for the longer waves that the mesh misses, so their shares, and those of the lowest frequencies, depend on the mesh. The four-phonon rates are sampled at random, so the lifetime and share of a mode that is scattered mostly that way can be far off.", "Tunnelling between branches is in the conductivity, and is left out of the shares of the heat and of the medians.", "The heat capacity and the diffusivity too are the vibrations' alone.", "Wavevectors q are in the reciprocal axes of the conventional cell.", "The remaining notes are on the crystal's structure and ground state.", "In our tests on five chlorides and bromides, the gap in r²SCAN with a U was up to 1.5 eV too narrow. We have tested no fluoride, whose gap may be several eV too narrow.", "r²SCAN+U can choose the wrong magnetic order, or give one to a crystal that really has none."], "caution": "Some of these results are doubtful; see the notes after them.", "values": {"conductivity_W_per_m_K": 0.96, "conductivity_by_axis_W_per_m_K": {"a": 0.88, "b": 0.95, "c": 1.1}, "isotopically_pure_conductivity_W_per_m_K": 0.96, "conductivity_in_100_nm_grains_W_per_m_K": 0.9, "conductivity_by_axis_within_one_100_nm_grain_W_per_m_K": {"a": 0.84, "b": 0.88, "c": 0.97}, "frequency_below_which_heat_is_carried_in_100_nm_grains_cm-1": {"50%": 46, "90%": 103}, "percent_of_heat_by_the_lowest_three_branches_in_100_nm_grains": 57, "lattice_thermal_diffusivity_mm2_per_s": 0.33, "isochoric_heat_capacity_MJ_per_m3_K": 2.92, "heat_carriers": {"median_free_path_nm": 6.4, "median_speed_km_per_s": 2.1, "median_lifetime_ps": 2.8, "percent_of_heat_capacity_that_carries_half_the_heat": 0.59}, "frequency_below_which_heat_is_carried_cm-1": {"50%": 44, "90%": 100}, "percent_of_heat_by_frequency_cm-1": {"0 to 20": 8, "20 to 40": 37, "40 to 60": 28, "60 to 80": 12, "80 to 100": 6, "100 to 120": 3, "120 to 140": 1, "140 to 160": 1, "160 to 180": 1, "over 180": 4}, "percent_of_heat_by_branch": {"1": 24, "2": 23, "3": 13, "4": 6, "5": 14, "6": 2, "7 to 84": 18}, "modes_that_carry_the_most_heat": [{"branch": 2, "at": "q = (0, 0, 1/3)", "equivalent_wavevectors": 2, "frequency_cm-1": 20, "speed_km_per_s": 2.4, "lifetime_ps": 17, "percent_of_heat": 4.1}, {"branch": 5, "at": "q = (0, 1/7, 1/3)", "equivalent_wavevectors": 4, "frequency_cm-1": 51, "speed_km_per_s": 4.2, "lifetime_ps": 3.3, "percent_of_heat": 3.8}, {"branch": 3, "at": "q = (0, 1/7, 0)", "equivalent_wavevectors": 2, "frequency_cm-1": 33, "speed_km_per_s": 3.8, "lifetime_ps": 5.7, "percent_of_heat": 3.2}, {"branch": 1, "at": "q = (0, 1/7, 0)", "equivalent_wavevectors": 2, "frequency_cm-1": 20, "speed_km_per_s": 2.4, "lifetime_ps": 14, "percent_of_heat": 3.0}, {"branch": 5, "at": "q = (1/9, 0, 1/3)", "equivalent_wavevectors": 4, "frequency_cm-1": 46, "speed_km_per_s": 3.8, "lifetime_ps": 3.0, "percent_of_heat": 2.9}, {"branch": 5, "at": "q = (0, 0, 1/3)", "equivalent_wavevectors": 2, "frequency_cm-1": 40, "speed_km_per_s": 4.0, "lifetime_ps": 4.4, "percent_of_heat": 2.8}, {"branch": 2, "at": "q = (1/9, 1/7, 0)", "equivalent_wavevectors": 4, "frequency_cm-1": 26, "speed_km_per_s": 2.2, "lifetime_ps": 8.2, "percent_of_heat": 2.5}, {"branch": 5, "at": "q = (1/9, 1/7, 1/3)", "equivalent_wavevectors": 8, "frequency_cm-1": 57, "speed_km_per_s": 3.4, "lifetime_ps": 1.8, "percent_of_heat": 2.4}], "heat_capacity_weighted_anharmonic_linewidth_percent_of_frequency": 6.8, "cubic_forces_at_classical_thermal_displacements_percent_of_harmonic": 27, "four_phonon_percent_of_heat_carrying_phonons_scattering": 15, "tunnelling_percent_of_conductivity": 40}, "structure": {"cell": {"a": 4.801, "b": 5.72, "c": 13.809}, "sites": [["Ba", "4a", 0.2295, 0.1433, 0.1599], ["Ni", "4a", 0.1562, 0.1313, 0.4166], ["F", "4a", 0.0055, 0.8983, 0.4859], ["F", "4a", 0.0451, 0.8737, -0.0009], ["F", "4a", 0.1402, 0.6343, 0.1645], ["F", "4a", 0.1892, 0.1038, 0.8269], ["F", "4a", 0.208, 0.6298, 0.844]], "relaxed_in": "r²SCAN+U (U = 2.4 eV on Ni)", "starting_structure": "a guess, made by putting other elements into another crystal's structure, and relaxing or resizing it with learned potentials"}, "ground_state": {"method": "r²SCAN+U", "program": "dft", "energy_above_hull_meV_per_atom": 0, "magnetic_order": "ferromagnetic"}, "notes_on_the_results": {"notes": ["The conductivity would be 12% higher without four-phonon scattering, and unchanged in the relaxation-time approximation.", "Our own correction for the longest sound waves, which phono3py's mesh samples poorly, gives 11% of the conductivity.", "The grains' walls are taken to scatter every phonon. The conductivity in grains includes 0.38 W/(m K) of tunnelling, which was calculated again with the walls' scattering added to the modes' widths. The values by axis within one grain include tunnelling.", "Tunnelling isn't calculated again for the mean values without four-phonon scattering and with one isotope of each element, but is held at 0.38 W/(m K).", "By the fitted force constants, the lowest optical mode at Γ is 40 cm⁻¹, moving the atoms mostly along a, with 38% of its kinetic energy on Ba, 37% on F and 25% on Ni; and the lowest mode of the waves that double the cell, at q = (0, 0, 1/2), is 24 cm⁻¹, moving the atoms mostly along a, with 47% of its kinetic energy on Ba, 33% on F and 21% on Ni. Under 40 cm⁻¹ the fit can be off by tens of cm⁻¹, and can hide a weak instability. A mode can be low because its atoms are heavy, so these shares needn't show which atom is held most loosely.", "At 600 K its phonons are strongly damped. Heat then also shifts their frequencies, which is left out, and can change the value by a third or more.", "A separate calculation of its harmonic spectrum, by frozen waves, found no imaginary mode at its own wavevectors."]}, "run_times": {"this_property": ["Drawing of randomly displaced supercells: 3 s on 4 vCPUs (Intel Xeon).", "r²SCAN+U single point, 74 runs (spin-polarised): from 39 s (84 atoms, 8 k-points) to 12 min (140 atoms, 16 k-points) on 16 vCPUs, summing to 3.0 h.", "PBEsol+U single point, 2 runs (28 atoms, 24 k-points, spin-polarised): 24 to 32 s each on 4 vCPUs (AMD EPYC).", "PBEsol+U single point (28 atoms, 100 k-points, spin-polarised): 30 s on 16 vCPUs (AMD EPYC).", "PBEsol+U search for the lowest filling of the orbitals (28 atoms, 8 k-points, spin-polarised, light settings): 74 s on 4 vCPUs (AMD EPYC).", "PBEsol+U relaxation (28 atoms, 24 k-points, spin-polarised, 6 steps): 30 s on 16 vCPUs (AMD EPYC).", "PBEsol+U single point with band energies, 2 runs (28 atoms, 100 k-points, spin-polarised): 36 s (bands at 15 k-points) and 62 s (bands at 78 k-points) on 16 vCPUs (AMD EPYC).", "PBEsol+U DFPT permittivity and Born charges with their ground state (28 atoms, 72 k-points, further k-points of its own for the field's response, spin-polarised): 3.8 min on 16 vCPUs (Intel Xeon).", "phono3py and FourPhonon, phonon Boltzmann transport with three-phonon scattering and randomly sampled four-phonon processes, after a fit of force constants to given forces (28 atoms, 189 three-phonon q-points): 8.6 min on 16 vCPUs (AMD EPYC).", "Together these used 53 vCPU-hours."]}}